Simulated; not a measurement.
{"formula": "Sc4Pt3", "space_group": "R-3", "property": "optical response and colour of a metal", "method": {"name": "r²SCAN", "program": "dft", "known_error": "In our tests on 21 metals, its reflectance near 633 nm missed the measured one by 4 percentage points in the median, but by 19 to 28 in copper, TiN and AuAl₂, and in an earlier test by 38 in VN."}, "notes": ["The spectrum is that of independent particles, without local fields or spin–orbit coupling. The free electrons' damping isn't calculated, but taken as 0.1 eV. The transitions between bands are smeared by 0.1 eV, and their lifetimes, which would smooth peaks and dips, are left out.", "A reflectance is a flat surface's at normal incidence, and the colour is that of its mirror reflection in daylight. They and ε are means over polarisations. The film is free-standing and has that mean ε, and the sunlight is AM1.5G. The sphere is far smaller than the wavelength, and a value for a range is a mean over photon energy. The dip is the lowest clear local minimum from 390 to 750 nm, and its place is only rough.", "The lowest plasmon is taken as the first energy at which ε₁ rises through zero with an ε₂ under 2, or under 5 if that zero is sharp. The strongest peak of energy loss can lie far higher. Over 8 eV ε₁ often grazes zero, so the plasmon can be many eV wide, and another zero could have counted. Its energy hasn't been tested against measurement."], "caution": "The crystal's structure or ground state is in some doubt; see the notes after the results.", "structure": {"cell": {"a": 12.176, "c": 6.136}, "sites": [["Sc", "3a", 0, 0, 0], ["Sc", "3b", 0, 0, 0.5], ["Sc", "18f", 0.0585, 0.2593, 0.1638], ["Pt", "18f", 0.0459, 0.2219, 0.7266]], "relaxed_in": "r²SCAN", "starting_structure": "a calculated one from the Alexandria database"}, "values": {"unscreened_plasma_energy_of_free_electrons_eV": 2.4, "least_unscreened_plasma_energy_over_polarisations_eV": 2.34, "polarisation_of_plasmon_and_onset": "none, as they are those of the mean ε", "lowest_plasmon_eV": 11.72, "interband_onset_eV": null, "reflectance_percent": {"450 nm": 37, "550 nm": 45, "633 nm": 57, "650 nm": 58}, "permittivity_at_633_nm": {"ε1": -5.4, "ε2": 13}, "dip_in_reflectance": {"wavelength_nm": 410, "reflectance_percent": 35}, "interband_ε2": {"0.5 eV": 100, "0.75 eV": 56, "1 eV": 41, "1.25 eV": 33, "1.5 eV": 26, "2 eV": 12, "3 eV": 9.1, "5 eV": 9.9}, "plasmonic_quality_−ε1/ε2_at_633_nm": 0.42, "colour_CIELAB": {"L*": 74, "a*": 6, "b*": 11, "C*": 13}, "sunlight_absorbed_by_an_opaque_piece_percent": 42, "daylight_through_a_10_nm_film_percent": 39, "width_of_hyperbolic_range_eV": 0.0, "absorption_of_a_small_sphere_in_water_um2_per_um3": {"400 to 700 nm": 21, "700 to 1350 nm": 5.0}, "mean_interband_ε2_from_800_to_2500_nm": 46}, "ground_state": {"method": "r²SCAN", "program": "dft", "energy_above_hull_meV_per_atom": 59, "magnetic_order": "none"}, "notes_on_the_results": {"notes": ["The free electrons' plasma energy is 2.40 eV (2.4 across c and 2.3 along c). The mean ε₁ first rises through zero at 2.38 eV, but with an ε₂ of 9.8 that is too damped to count as a plasmon. The lowest zero that is sharp, or has little loss, is the plasmon at 11.72 eV.", "Up to 8 eV, the mean ε₂ of the transitions between bands has a local peak of 13 at 4.2 eV. It is already over 1 at 0.3 eV, the lowest energy that is looked at, so no onset is given. A clear window, in which it stays under 1 just above the plasmon, is looked for only where the plasmon lies under 5 eV.", "At 633 nm, depending on the polarisation, it reflects 55% across c and 59% along c, a contrast of 4 points.", "The absorption of a small sphere of it in water has no strong, clear peak between 0.5 and 5 eV, but rises to 51 μm² per μm³ by 5 eV. The sphere's plasmon needs ε₁ near −3.5 and a small ε₂.", "From 4.40 eV to 4.45 eV, ε₁ is negative for one polarisation and positive for another. But to count as hyperbolic it has to be larger in size than ε₂ in both, and no such range is 0.05 eV wide. Within that stretch it comes nearest at 4.43 eV, where ε is −0.12 + 12i across c and 0.14 + 12i along c.", "The remaining notes are on the crystal's structure and ground state.", "Another structure of this formula, one from Alexandria in space group R-3m, lies 55 meV per atom below the crystal."]}, "run_times": {"this_property": ["r²SCAN single point with independent-particle optics (14 atoms, 256 k-points, 246 bands, k·p interpolation between the k-points): 1.8 min on 16 vCPUs (Intel Xeon)."]}}